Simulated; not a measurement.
{"formula": "Fe(NH3)2PO4", "space_group": "P2_1/c", "property": "relaxed structure and formation energy", "method": {"name": "r²SCAN+U (U = 2.5 eV on Fe)", "program": "dft", "known_error": "On oxides and halides with a U in our tests, it missed measured formation enthalpies by 0.03 eV per atom and volumes by 1% on average. Its competing phases and elements may have used any of our builds. Put on one zero, their energies agreed within 0.13 meV per atom in nine of ten, but about one magnetic run in fifty ended in another state."}, "notes": ["The hull is built from a list of measured and predicted phases of these elements, in the same method. Most of those were relaxed by a learned potential and then loosely by DFT, which in a few left the potential's cell as it was.", "The energies of the metals with a U, and of O₂, F₂ and Cl₂, each have a shift that is fitted to measured formation enthalpies.", "The formation energy leaves out zero-point energy, which matters with so much hydrogen, and in our tests those of compounds rich in N–H bonds lay 0.06 to 0.19 eV per atom below their measured enthalpies.", "A label such as O1 counts that element's sites, in the structure's order.", "Our list of phases has no other structure of this formula, so none was compared.", "Its gap is called direct or indirect in the zone of the magnetic cell, which is twice as large as the crystal's primitive cell and folds its bands.", "In our tests on oxides, the gap in r²SCAN with a U missed measured ones by 0.5 eV on average, and was about as often too wide as too narrow.", "r²SCAN+U can choose the wrong magnetic order, or give one to a crystal that really has none."], "structure": {"cell": {"a": 6.386, "b": 10.148, "c": 9.637, "beta": 128.25}, "sites": [["Fe", "4e", 0.1656, 0.1581, 0.4115], ["P", "4e", 0.209, 0.6619, 0.9592], ["O", "4e", 0.0603, 0.7187, 0.3379], ["O", "4e", 0.126, 0.5353, 0.8468], ["O", "4e", 0.1469, 0.6501, 0.0899], ["O", "4e", 0.4879, 0.1819, 0.4261], ["N", "4e", 0.2336, 0.1439, 0.0126], ["N", "4e", 0.4171, 0.1034, 0.687], ["H", "4e", 0.1444, 0.0778, 0.9111], ["H", "4e", 0.156, 0.1358, 0.0781], ["H", "4e", 0.3261, 0.025, 0.6956], ["H", "4e", 0.4025, 0.5733, 0.7751], ["H", "4e", 0.4328, 0.127, 0.0995], ["H", "4e", 0.4441, 0.1761, 0.77]], "relaxed_in": "r²SCAN+U (U = 2.5 eV on Fe)", "before_relaxation": {"source": "a calculated one from the Materials Project", "space_group": "P2_1/c", "cell": {"a": 6.474, "b": 10.191, "c": 9.791, "beta": 128.55}, "sites": [["Fe", "4e", 0.1668, 0.158, 0.4118], ["P", "4e", 0.2068, 0.6629, 0.9578], ["O", "4e", 0.0625, 0.7163, 0.3377], ["O", "4e", 0.121, 0.5361, 0.8443], ["O", "4e", 0.1421, 0.6511, 0.0859], ["O", "4e", 0.4897, 0.1808, 0.4261], ["N", "4e", 0.2404, 0.1432, 0.0114], ["N", "4e", 0.4209, 0.1029, 0.6839], ["H", "4e", 0.1465, 0.0776, 0.9094], ["H", "4e", 0.1712, 0.1326, 0.0808], ["H", "4e", 0.3298, 0.0253, 0.6933], ["H", "4e", 0.4026, 0.5711, 0.7818], ["H", "4e", 0.4389, 0.1255, 0.0942], ["H", "4e", 0.4551, 0.1756, 0.769]]}}, "values": {"formation_energy_eV_per_atom": -1.208, "energy_above_hull_meV_per_atom": 0, "band_gap_eV": 2.92, "gap_is_direct": true, "least_direct_gap_eV": 2.92, "density_g_per_cm3": 2.5, "volume_Å3_per_atom": 8.76, "magnetic_order": "antiferromagnetic", "kind_of_order_is_decided_in_this_method": true, "net_moment_μB_per_formula_unit": 0.0, "dimensions_of_bonding": 3, "is_polar": false, "nearest_neighbours_Å": {"N–H": 1.01, "P–O": 1.54, "Fe–O": 1.99}, "neighbours": {"Fe": "4 O (3 at 1.99 and 1 at 2.03 Å) and 2 N at 2.16 Å [FeO₄N₂ octahedron, angles 84 to 94°]", "P": "4 O (3 at 1.54 and 1 at 1.55 Å)", "O1, O2, O3 and O4": "1 P at 1.54 to 1.55 Å and 1 Fe at 1.99 to 2.03 Å (P–O–Fe 132 to 145°)", "N1 and N2": "3 H at 1.01 to 1.02 Å and 1 Fe at 2.16 Å", "H1, H2 and H3": "1 N at 1.02 Å, facing 1 O at 2.01 to 2.16 Å (N–H···O 145 to 151°)", "H4": "1 N at 1.02 Å, facing 1 O at 2.29 Å (N–H···O 149°)", "H5": "1 N at 1.01 Å, facing 1 O at 2.50 Å (N–H···O 147°)", "H6": "1 N at 1.02 Å, facing 1 O at 1.97 Å (N–H···O 179°)"}, "lowest_mixture_of_other_formulas": [{"formula": "(NH4)7(HPO4)2(PO4)", "space_group": "P2_1", "share_of_atoms": 0.413, "formation_energy_eV_per_atom": -1.054, "structure_is_from": "the Materials Project"}, {"formula": "Fe3(PO4)2", "space_group": "P2_1/c", "share_of_atoms": 0.309, "formation_energy_eV_per_atom": -2.156, "structure_is_from": "the Materials Project"}, {"formula": "NH3", "space_group": "P2_13", "share_of_atoms": 0.254, "formation_energy_eV_per_atom": -0.34, "structure_is_from": "the Materials Project"}, {"formula": "N2", "share_of_atoms": 0.024}], "energy_above_that_mixture_meV_per_atom": -19}, "notes_on_the_results": {"notes": ["DFT reaches this structure both by itself and after a learned potential has taken the relaxation's first steps. No distortion of lower symmetry was looked for, except any that an order of spins or orbitals brings, so the crystal may be unstable against one.", "Through its 4 O and 2 N, Fe shares corners with 4 P. Through its 4 O, P shares corners with 4 Fe.", "The formation energy is relative to Fe's fitted energy, black P (measured enthalpies usually start from red P or else from white P, which lies higher), O₂'s fitted energy, N₂ molecules and H₂ molecules.", "The relaxed crystal is itself among the listed phases, one from the Materials Project, and the Materials Project or the COD lists a sample in its space group.", "Occupations of the d shells' natural orbitals, out of 1 for each spin, with U = 2.5 eV on Fe: Fe, majority 1.00 × 3, 0.99 × 2 and minority 0.26, 0.23, 0.09, 0.08, 0.06."]}, "run_times": {"relaxation_and_ground_state": ["The learned potential PET-OMat, first guess at the structure, which DFT may not use (56 atoms): 25 s on 4 vCPUs (AMD EPYC).", "r²SCAN+U single point, 22 runs (spin-polarised): from 8 s (112 atoms, 8 k-points, light settings) to 44 s (112 atoms, 40 k-points) on 16 vCPUs (AMD EPYC), summing to 5.6 min.", "r²SCAN+U single point (56 atoms, 12 k-points, light settings): 19 s on 4 vCPUs (AMD EPYC).", "r²SCAN+U relaxation, 3 runs (56 atoms, spin-polarised): from 21 s (12 k-points, 6 steps) to 59 s (40 k-points, 9 steps) on 16 vCPUs (AMD EPYC), summing to 1.8 min.", "r²SCAN+U search for the lowest filling of the orbitals (56 atoms, 6 k-points, spin-polarised, light settings): 69 s on 4 vCPUs (AMD EPYC).", "r²SCAN+U single point with band energies, 2 runs (112 atoms, 40 k-points, spin-polarised): 90 s (bands at 30 k-points) and 2.0 min (bands at 49 k-points) on 16 vCPUs (AMD EPYC).", "Together these used 3.1 vCPU-hours."]}}